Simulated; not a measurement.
{"formula": "Y2MgPd", "space_group": "P4/mmm", "property": "electric field gradients and quadrupole couplings", "method": {"name": "r²SCAN", "program": "our DFT code", "known_error": "In our tests on 74 crystals, 83 quadrupole couplings of various elements lay typically 10% from the measured ones, and within 25% four times in five, though small ones can be far off."}, "notes": ["The gradients are for atoms at rest. Vzz is the tensor's principal value of largest size. A coupling is the size of eQVzz/h, for the isotope's tabulated quadrupole moment Q (Stone, IAEA, INDC(NDS)-0833, 2021).", "The gradient at Pd is what is left of large parts that cancel. In our repeats of gradients over 0.3 × 10²¹ V/m² that passed our other checks, our DFT code's and VASP's sizes differed by over a quarter at 3 of 36 sites of Pd and 12 of 55 of Pt."], "caution": "Some of these results are doubtful; see the notes after them.", "structure": {"cell": {"a": 3.596, "c": 7.563}, "sites": [["Y", "2g", 0, 0, 0.2801], ["Mg", "1c", 0.5, 0.5, 0], ["Pd", "1d", 0.5, 0.5, 0.5]], "relaxed_in": "r²SCAN", "starting_structure": "a calculated one from the Alexandria database"}, "values": {"sites": {"Y": {"Vzz_1e21_V_per_m2": 1.54, "asymmetry": 0.0}, "Mg": {"Vzz_1e21_V_per_m2": 0.43, "asymmetry": 0.0, "Vzz_axis": "along c", "isotope": "25Mg", "quadrupole_coupling_size_MHz": 2.09, "highest_NQR_line_MHz": 0.626}, "Pd": {"Vzz_1e21_V_per_m2": -3.07, "asymmetry": 0.0, "isotope": "105Pd", "quadrupole_coupling_size_MHz": 48.9, "highest_NQR_line_MHz": 14.7}}}, "ground_state": {"method": "r²SCAN", "program": "our DFT code", "energy_above_hull_meV_per_atom": 39, "magnetic_order": "none"}, "notes_on_the_results": {"notes": ["At Y and Pd, a coarser mesh of k-points may change the gradient by up to a quarter, or by 0.04 × 10²¹ V/m² where it is small."]}, "run_times": {"this_property": ["Our DFT code, r²SCAN single point with electric field gradients (4 atoms, 10,240 k-points): 15 s on 16 vCPUs (AMD EPYC).", "Our DFT code, r²SCAN single point with electric field gradients (4 atoms, 4,046 k-points): 19 s on 4 vCPUs (AMD EPYC).", "Together these used 5.3 vCPU-minutes."]}}